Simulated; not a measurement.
{"formula": "C12H8Cl2CuN4", "space_group": "P2_1/c", "property": "refractive index and optical absorption", "method": {"name": "r²SCAN+rVV10 by independent particles, moved to HSE06's gap, without excitons, local fields, phonons or spin–orbit coupling", "program": "dft", "known_error": "We have no test on magnets, and in our tests on 54 other crystals with direct gaps over 1.2 eV, it missed the refractive index measured below the gap by 3% on average."}, "notes": ["The onsets share the error of HSE06's gap. In our tests on 44 magnetic insulators of 3d metals, HSE06 missed the measured gap, mostly an edge of absorption, by 0.7 eV on average, and was usually too wide.", "The remaining notes are on the crystal's structure and ground state.", "Without a U, the gap in r²SCAN+rVV10 of a compound with moments on an open d shell can be several times too narrow.", "r²SCAN+rVV10 can choose the wrong magnetic order, or give one to a crystal that really has none."], "caution": "Some of these results are doubtful; see the notes after them.", "structure": {"cell": {"a": 3.659, "b": 13.308, "c": 12.729, "beta": 96.04}, "sites": [["Cu", "2a", 0, 0, 0], ["C", "4e", 0.0265, 0.163, 0.3693], ["C", "4e", 0.1125, 0.7406, 0.1956], ["C", "4e", 0.1233, 0.6624, 0.6562], ["C", "4e", 0.1144, 0.2149, 0.0098], ["C", "4e", 0.1438, 0.1863, 0.4746], ["C", "4e", 0.3007, 0.114, 0.5484], ["N", "4e", 0.012, 0.6412, 0.5548], ["N", "4e", 0.4391, 0.0589, 0.6105], ["H", "4e", 0.0441, 0.087, 0.3396], ["H", "4e", 0.2119, 0.7254, 0.2771], ["H", "4e", 0.2006, 0.1939, 0.0907], ["H", "4e", 0.2229, 0.5996, 0.7053], ["Cl", "4e", 0.3453, 0.545, 0.3677]], "relaxed_in": "r²SCAN+rVV10", "starting_structure": "a measured one from the Crystallography Open Database"}, "values": {"refractive_index_at_long_wavelengths": 1.79, "electronic_permittivity": 3.19, "refractive_index_at_589_nm": 1.83, "refractive_index_at_589_nm_by_polarisation": {"at 14° from a": 1.62, "at 21° from c": 1.91, "along b": 1.93}, "birefringence_at_long_wavelengths": 0.284, "birefringence_at_589_nm": 0.304, "abbe_number": 27, "onset_of_direct_absorption_at_1_per_μm_eV": 3.45, "onset_above_band_gap_eV": 0.04, "onset_of_direct_absorption_at_10_per_μm_eV": 5.15, "direct_absorption_at_589_nm_per_μm": 0, "efficiency_of_an_ideal_solar_cell_0.5_μm_thick_by_direct_absorption_percent": 0.9}, "ground_state": {"method": "r²SCAN+rVV10", "program": "dft", "energy_above_hull_meV_per_atom": 309, "magnetic_order": "antiferromagnetic"}, "notes_on_the_results": {"notes": ["Every transition is moved up by 1.86 eV, which makes the least direct gap 3.41 eV, as in HSE06. That is also its band gap.", "The transition across r²SCAN+rVV10's least direct gap is forbidden or nearly so: its Kane energy 2|p|²/m is under 0.01 eV. The first transition at that point whose mean Kane energy is 1 eV or more lies 1.85 eV higher.", "The polarisations' onsets lie close together: their spread, from where one reaches 1 per μm to where all do, is 0.02 eV.", "Up to 10 eV, the mean ε₂, smoothed by 0.1 eV, has peaks of 1.8 at 5.3 eV, 7.4 at 6.4 eV, 4.9 at 6.9 eV and 1.8 at 7.6 eV.", "The shift exceeds the gap that it corrects, so the strength of the absorption near the edge is uncertain. Where that absorption is strong, the index is uncertain too, even at long wavelengths. In a magnet one shift for all transitions is crude, and those within an ion's own shell, which colour many such crystals, are missing. Local fields would lower the index and the absorption most for light polarised perpendicular to its chains.", "The remaining notes are on the crystal's structure and ground state.", "Its volume ends 6% smaller than in the measured structure from which it began. The calculation leaves out thermal and zero-point expansion."]}, "run_times": {"this_property": ["HSE06 single point with band energies (108 atoms, 4 k-points, bands at 6 k-points, spin-polarised): 3.1 min on 32 vCPUs (Intel Xeon).", "r²SCAN+rVV10 single point with independent-particle optics (108 atoms, 32 k-points, 500 bands, k·p interpolation between the k-points, spin-polarised): 12 min on 16 vCPUs (Intel Xeon).", "r²SCAN+rVV10 single point with independent-particle optics (108 atoms, 32 k-points, 1 k-point for the optics, 143 empty bands, spin-polarised): 4.0 min on 16 vCPUs (AMD EPYC).", "Together these used 5.8 vCPU-hours."]}}